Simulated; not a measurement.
{"formula": "CsTlTiF6", "space_group": "P312", "property": "relaxed structure and formation energy", "method": {"name": "r²SCAN", "program": "our DFT code", "known_error": "On oxides and halides in our tests, it missed measured formation enthalpies by 0.07 eV per atom and volumes by 1% on average. Its competing phases and elements may have used any of our builds. Put on one zero, their energies agreed within 0.13 meV per atom in nine of ten, but about one magnetic run in fifty ended in another state."}, "notes": ["A learned potential took the relaxation's first steps, and DFT finished it. No distortion of lower symmetry was looked for, except any that an order of spins or orbitals brings, so the crystal may be unstable against one.", "The values with spin–orbit coupling rest on a further run, with no atom moved. All the others leave it out. In our tests on six compounds, our DFT code and VASP differed by 0.01 eV per atom on average in the coupling's effect on the formation energy.", "The hull is built from a list of measured and predicted phases of these elements, in the same method. Most of those were relaxed by a learned potential and then loosely by DFT, which in a few left the potential's cell as it was.", "In our tests the cohesive energies of 22 transition metals missed by 0.4 eV per atom on average, and a compound carries its elements' errors in proportion.", "Without spin–orbit coupling, which lowers free atoms of Tl, Pb, Bi and Po, the cohesive energy is too high.", "The formation energy is relative to bcc Cs, hcp Tl, ω-Ti (lower in r²SCAN than its usual form) and F₂ molecules.", "Our list of phases has no other structure of this formula, so none was compared.", "The gap of a halide in r²SCAN is typically 25 to 35% too narrow, by our tests."], "structure": {"cell": {"a": 6.453, "c": 5.572}, "sites": [["Cs", "1a", 0, 0, 0], ["Tl", "1d", "1/3", "2/3", 0.5], ["Ti", "1f", "2/3", "1/3", 0.5], ["F", "6l", 0.4271, 0.0942, 0.692]], "relaxed_in": "r²SCAN", "before_relaxation": {"source": "a calculated one from the Alexandria database", "space_group": "P312", "cell": {"a": 6.539, "c": 5.551}, "sites": [["Cs", "1a", 0, 0, 0], ["Tl", "1d", "1/3", "2/3", 0.5], ["Ti", "1f", "2/3", "1/3", 0.5], ["F", "6l", 0.4273, 0.0941, 0.6944]]}}, "values": {"formation_energy_eV_per_atom": -3.223, "energy_above_hull_meV_per_atom": 52, "cohesive_energy_eV_per_atom": 4.64, "band_gap_eV": 4.25, "gap_is_direct": false, "least_direct_gap_eV": 4.29, "density_g_per_cm3": 4.13, "volume_Å3_per_atom": 22.33, "magnetic_order": "none", "formation_energy_with_spin_orbit_eV_per_atom": -3.201, "band_gap_with_spin_orbit_eV": 4.23, "least_direct_gap_with_spin_orbit_eV": 4.26, "dimensions_of_bonding": 3, "is_polar": false, "nearest_neighbours_Å": {"Ti–F": 1.88, "Tl–F": 2.73, "Cs–F": 3.04}, "neighbours": {"Cs": "6 F at 3.04 Å", "Tl": "6 F at 2.73 Å", "Ti": "6 F at 1.88 Å [TiF₆ octahedron]", "F": "1 Ti at 1.88 Å, 1 Tl at 2.73 Å and 1 Cs at 3.04 Å"}, "shortest_distances_of_other_pairs_Å": {"Tl–Ti": 3.73}, "lowest_mixture_of_other_formulas": [{"formula": "Cs2TiF6", "space_group": "P-3m1", "share_of_atoms": 0.5, "formation_energy_eV_per_atom": -3.55}, {"formula": "Tl2TiF6", "space_group": "P-3m1", "share_of_atoms": 0.5, "formation_energy_eV_per_atom": -2.999, "structure_is_from": "the Materials Project"}], "energy_above_that_mixture_meV_per_atom": 52}, "notes_on_the_results": {"notes": ["Through its 6 F, Tl shares edges with 3 Ti. Through its 6 F, Ti shares edges with 3 Tl. That count leaves out Cs.", "No moments survive from a start with parallel spins.", "The band gap is indirect, from a point near k = (0.33, 0.33, 0.44) to a point near k = (0, 0, 0.37). The least direct gap lies at a point near k = (0.35, 0.3, 0.48). Here k is in the reciprocal axes of the conventional cell."]}, "run_times": {"relaxation_and_ground_state": ["The learned potential PET-MAD, first guess at the structure, which DFT may not use (9 atoms): 17 s on 4 vCPUs (AMD EPYC).", "Our DFT code, r²SCAN single point, 2 runs (9 atoms): 4 s (36 k-points) and 9 s (4×4×4 k-mesh, spin-polarised) on 4 vCPUs (AMD EPYC).", "Our DFT code, r²SCAN relaxation (9 atoms, 4×4×4 k-mesh, 6 steps): 11 s on 4 vCPUs (AMD EPYC).", "Our DFT code, r²SCAN relaxation (9 atoms, 252 k-points, 2 steps): 6 s on 16 vCPUs (Intel Xeon).", "Our DFT code, r²SCAN single point with band energies, 3 runs (9 atoms, 4×4×4 k-mesh): from 5 s (bands at 12 k-points) to 9 s (bands at 55 k-points) on 4 vCPUs (AMD EPYC), summing to 23 s.", "Our DFT code, r²SCAN+SOC single point with band energies (9 atoms, 36 k-points, bands at 13 k-points): 10 s on 4 vCPUs (AMD EPYC).", "Together these used 6.5 vCPU-minutes."]}}